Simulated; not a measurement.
{"formula": "SrTiPt", "space_group": "P4/nmm", "property": "Bader charges", "method": {"name": "r²SCAN, with Bader's analysis of the density", "program": "our DFT code", "known_error": "In our tests on over 100 crystals, our DFT code's and VASP's mean charges of an element differed by 0.01 e in the median, and by about 0.3 e at most, in perchlorates, where our DFT code's match a calculation with all the electrons."}, "notes": ["A Bader charge is not an oxidation state: in a salt it's usually smaller, and in an alloy it also counts how the atoms share the space.", "Our own script averages the atoms' charges, and gives any maximum of the density on a bond between two like atoms of a non-metal or metalloid to those atoms.", "Electrons between the atoms, as in an electride, count as an atom's unless the density has a maximum there.", "The values leave out spin–orbit coupling."], "values": {"mean_charges_e": {"Sr": 1.28, "Ti": 1.33, "Pt": -2.61}, "mean_basin_volumes_Å3": {"Sr": 22.3, "Ti": 11.9, "Pt": 40.5}}, "structure": {"origin_choice": 2, "cell": {"a": 4.494, "c": 7.407}, "sites": [["Sr", "2c", 0.25, 0.25, 0.3505], ["Ti", "2a", 0.75, 0.25, 0], ["Pt", "2c", 0.25, 0.25, 0.833]], "relaxed_in": "r²SCAN", "starting_structure": "a calculated one from the Alexandria database"}, "ground_state": {"method": "r²SCAN", "program": "our DFT code", "energy_above_hull_meV_per_atom": 41, "magnetic_order": "none"}, "run_times": {"this_property": ["Our DFT code, r²SCAN single point with Bader charges (6 atoms, 576 k-points): 16 s on 4 vCPUs (AMD EPYC)."]}}